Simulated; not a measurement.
{"formula": "Cs2TeBr6", "space_group": "Fm-3m", "property": "an insulator's quasiparticle gap, with spin–orbit coupling", "method": {"name": "G₀W₀ with spin–orbit coupling, starting from the crystal as relaxed in r²SCAN+rVV10", "program": "dft", "run_in": "G₀W₀ with spin–orbit coupling", "as_run": ["G₀W₀ from r²SCAN, by the DFT code, on the structure that r²SCAN+rVV10 relaxed in the DFT code, with the screening's full dependence on frequency and without phonons. Each band edge is then moved as spin–orbit coupling moves it in r²SCAN."], "by_quantity": ["band gap, least direct gap: G₀W₀ from r²SCAN, plus r²SCAN's shift by spin–orbit coupling"], "in_general": "One step of many-body perturbation theory corrects the band edges, usually r²SCAN's. With elements beyond Ni, each then moves as spin–orbit coupling moves it in r²SCAN. Excitons and phonons are left out. On 23 heavy-atom crystals it missed measured gaps by 0.2 eV on average and 0.9 at worst, mostly too wide. Beyond those, CsF's was 0.8 too narrow. Copper's filled d levels make gaps about 1 eV too narrow, probably partly because our basis is incomplete. The DFT code calculates the quasiparticle levels, and r²SCAN's with and without the coupling. Our own scripts extrapolate the first in plane waves and k-points, interpolate them onto the crystal's denser bands, and add the coupling's effect.", "caveats": ["No parameter was fitted to measurement, but r²SCAN is G₀W₀'s usual start here because it came nearest to measured gaps in tests, which may have included this crystal."]}, "notes": ["G₀W₀ from r²SCAN, by the DFT code, on the structure that r²SCAN+rVV10 relaxed in the DFT code, with the screening's full dependence on frequency and without phonons. Each band edge is then moved as spin–orbit coupling moves it in r²SCAN."], "caution": "Some of these results are doubtful; see the notes after them.", "values": {"band_gap_by_G₀W₀_plus_r²SCAN's_shift_by_spin–orbit_coupling_in_eV": 3.28, "least_direct_gap_by_G₀W₀_plus_r²SCAN's_shift_by_spin–orbit_coupling_in_eV": 3.58, "excess_of_the_least_direct_gap_over_the_band_gap_by_G₀W₀_plus_r²SCAN's_shift_by_spin–orbit_coupling_in_eV": 0.3}, "structure": {"cell": {"a": 10.866}, "sites": [["Cs", "8c", 0.25, 0.25, 0.25], ["Te", "4a", 0, 0, 0], ["Br", "24e", 0.2499, 0, 0]], "relaxed_in": "r²SCAN+rVV10", "starting_structure": "a measured one from the Crystallography Open Database"}, "notes_on_the_results": {"notes": ["Band gap in G₀W₀, with spin–orbit coupling: 3.28 eV, indirect, from W to L. The least direct gap is 3.58 eV, at L. Without the coupling the band gap is 3.37 eV. The steps and the error that follow are of that gap.", "In r²SCAN without rVV10, G₀W₀'s two edge states lie 2.12 eV apart. With bare exact exchange in place of r²SCAN's exchange and correlation they would lie 7.2 eV apart, so screening takes back 3.8 eV. The quasiparticles' weights Z are 0.78 at the top and 0.79 at the bottom.", "Convergence: 16 k-points, with the screening and the empty bands cut off at 100 eV, give an unconverged 3.27 eV. Extrapolating the mesh, from 8 and 16 points, changes that by +0.02 eV. Extrapolating the basis, by runs with harder PAW files and cutoffs of up to 260 eV on a coarser mesh, and by a remainder that is fitted to higher cutoffs in small cells, changes it by +0.07 eV. An edge lies between the mesh's points, where the correction is interpolated. The numerical error is about ±0.07 eV, mostly from the basis."], "on_the_method": {"caveats": ["An edge lies between the mesh's points, where the correction is interpolated. The numerical error is about ±0.07 eV, mostly from the basis."], "uncertainty_of_the_calculation": {"band gap": "0.07 eV"}}}, "run_times": {"this_calculation": ["G₀W₀@r²SCAN quasiparticle energies with their ground state, 5 runs (9 atoms): from 38 s (1 k-point, 766 bands, 100 eV screening cutoff) to 4.0 min (2×2×2 k-mesh, 766 bands, 100 eV screening cutoff) on 4 vCPUs (Intel Xeon), summing to 12 min.", "G₀W₀@r²SCAN quasiparticle energies with their ground state (9 atoms, 1 k-point, 3,122 bands, 260 eV screening cutoff): 2.4 min on 16 vCPUs (AMD EPYC).", "r²SCAN+rVV10 single point with band energies (9 atoms, 3×3×3 k-mesh, bands at 1 k-point): 8 s on 4 vCPUs (Intel Xeon).", "r²SCAN single point, 2 runs (9 atoms): 4 s (3×3×3 k-mesh) and 6 s (5×5×5 k-mesh) on 4 vCPUs (Intel Xeon).", "r²SCAN single point with band energies, 2 runs (9 atoms, 3×3×3 k-mesh): 6 s (bands at 13 k-points) and 7 s (bands at 22 k-points) on 4 vCPUs (Intel Xeon).", "r²SCAN+SOC single point with band energies (9 atoms, 3×3×3 k-mesh, with a search for the band edges over many further k-points): 64 s on 16 vCPUs (Intel Xeon).", "Together these used 1.7 vCPU-hours."]}}